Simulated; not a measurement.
{"material": "amorphous SiO₂/largely crystalline HfO₂ with an oxide layer of 50% Ag and 50% Mg", "family": "dipole layers between amorphous silica and largely crystalline hafnia", "design": {"dopant": "Mg", "codopant": "Ag", "share": 50}, "added_cations_1e14_per_cm2": {"Ag": 3.63, "Mg": 3.63}, "method": "Learned potentials made this structure. NEP89 quenched the two films, and PET-MAD relaxed them, and then, with every mass set to 25 u, melted the middle of the stack at 5000 K, held it at 3200 K for 4.5 ps, cooled it to 1400 K in 9 ps and then to 100 K, and relaxed it. r²SCAN at 500 eV (PAW, Γ point, dipole correction) then relaxed it for up to 12 steps, towards 0.12 eV/Å. Atoms tagged 0 stayed where the potentials put them, and those tagged 2 moved as one body. The undoped stacks' and crystalline oxides' values were calculated beforehand in the DFT code, with the same PAW files. A threshold shift is the vacuum step of a blank, which is the same stack with a layer of HfO₂, less this stack's.", "check_against_measurements": "This method missed its check: for six elements, differences between mean shifts were 0.32 V off, where 0.25 was allowed and predicting no change gives 0.44. That supports a large change's direction, and not its size. The other quantities are unchecked. No measured shift was compared for Ag.", "limits": "There is no silicon channel, gate metal or fixed charge, and the layer was put at the interface by hand. The potentials have no explicit long-range electrostatics. PET-MAD's energies favour large dipoles more than r²SCAN's do, so it probably exaggerates differences between layers. The slab's free faces can set its gap. The melt's height is fixed by an assumed volume for each oxide, which the added thickness mostly repeats.", "note": "This is one small glass. Its step scatters from glass to glass by 0.6 to 1.2 V, depending on the layer, so only the mean of many is a prediction. A state's shares are as the DFT code divides it among the atoms, and another division would give other shares.", "zero_of_the_shifts": "The blank only adds HfO₂ to HfO₂, which should shift nothing, yet its vacuum step lies 0.26 ± 0.05 V from that of the stack with no layer, for an unknown cause. So the zero of these shifts is unsure by about that much, and those from the blank were mostly more negative than the measured ones.", "threshold_shift_of_all_cells_V": {"mean": -0.776, "standard_error": 0.081, "cells": 123, "mean_from_the_stack_with_no_layer": -0.506}, "r2SCAN": {"vacuum_step_hafnia_less_silica_eV": -1.601, "slab_gap_eV": 2.778, "highest_filled_state_shares": {"Si": 0.01, "O": 0.5, "Hf": 0.03, "Mg": 0.0, "Ag": 0.46}, "lowest_empty_state_shares": {"Si": 0.01, "O": 0.42, "Hf": 0.08, "Mg": 0.01, "Ag": 0.48}, "threshold_shift_V": 0.061, "largest_force_left_eV_per_angstrom": 0.115, "dopants": {"Ag": {"effective_coordination_number": 3.14, "oxygen_bond_angstrom": 2.333, "share_of_its_oxygens_on_Si": 0.33, "share_of_its_oxygens_on_Hf": 0.75}, "Mg": {"effective_coordination_number": 4.29, "oxygen_bond_angstrom": 2.019, "share_of_its_oxygens_on_Si": 0.5, "share_of_its_oxygens_on_Hf": 0.81}}, "Si_O_Si_bridges": 40, "oxygens_on_one_Si": 16, "O_O_bonds": 0}, "structure_from_the_learned_potentials": {"cell_angstrom": [10.5, 10.5, 29.0], "elements": "Si O Si O O O O Si Si Si O Si Si O O O O O Si O O O Si Si O O Si O O Si Si O Si O O O O O Si O O Si O O O O O Si Si O O O O Si Si O O O O O O Si Si O O O O Si O Si O O O Hf Hf O Hf Hf O Hf Hf O O O O O O O O O Hf Hf Hf O O O O O O O Hf Hf Hf Hf O O O O Hf O O O Hf O O Hf O O O O O Hf O O O O O Hf O O O O Hf O Hf Hf Hf Hf O O O O O Hf Mg O Mg Mg Mg O O Ag Ag O Ag O Ag O", "tags": "11111001000011011001110101010110000100111000010100101100000111001011101122211121121121111122211112121112121211111212221211212212111211111211122111111111111111", "positions_angstrom": [[6.479, 6.74, 9.95], [7.702, 3.95, 12.742], [1.76, 4.228, 10.771], [3.761, 1.061, 12.375], [7.136, 0.271, 9.956], [4.228, 0.771, 6.241], [3.615, 0.023, 8.596], [0.11, 6.589, 10.421], [8.544, 1.323, 6.357], [1.654, 8.799, 6.862], [7.317, 7.693, 6.338], [6.32, 3.353, 6.393], [6.423, 4.159, 11.74], [6.661, 3.049, 10.545], [10.498, 6.438, 8.782], [6.757, 5.682, 11.167], [9.191, 6.812, 11.184], [3.289, 8.769, 6.692], [4.272, 9.977, 7.211], [6.984, 8.181, 10.391], [0.176, 9.976, 12.8], [9.05, 3.4, 15.37], [1.027, 1.058, 6.073], [5.537, 2.978, 9.372], [3.034, 5.487, 8.258], [4.266, 2.175, 9.996], [7.544, 6.204, 6.981], [1.18, 7.605, 10.993], [8.376, 9.32, 8.222], [4.983, 0.206, 13.006], [5.71, 2.918, 16.572], [3.107, 3.1, 7.367], [0.102, 6.146, 7.203], [7.594, 2.522, 5.809], [7.888, 10.376, 5.941], [6.966, 1.896, 17.02], [9.104, 5.886, 6.674], [1.35, 9.315, 8.403], [3.111, 1.748, 11.071], [9.686, 0.232, 10.29], [0.437, 5.064, 11.023], [2.081, 4.222, 7.903], [1.308, 1.248, 7.678], [0.946, 4.78, 6.895], [2.177, 1.953, 5.294], [2.23, 2.989, 11.688], [8.712, 1.345, 8.002], [6.901, 9.609, 11.072], [7.343, 9.203, 6.942], [6.665, 4.953, 6.401], [5.022, 4.084, 12.481], [1.139, 9.95, 5.814], [5.488, 9.742, 11.794], [3.969, 5.625, 9.541], [8.544, 0.18, 9.126], [5.803, 9.532, 7.333], [6.145, 2.661, 7.872], [0.892, 7.412, 6.553], [7.179, 6.339, 8.56], [3.212, 10.272, 16.997], [1.542, 3.615, 9.285], [9.492, 0.177, 11.929], [2.012, 0.276, 8.79], [4.918, 3.121, 5.556], [3.026, 5.294, 10.823], [10.025, 1.533, 5.712], [1.998, 0.821, 10.308], [0.034, 3.942, 14.86], [5.096, 4.52, 9.274], [3.613, 2.255, 6.067], [4.852, 6.948, 9.765], [8.132, 9.755, 12.14], [2.061, 9.672, 21.857], [9.067, 8.0, 22.987], [0.328, 5.564, 21.379], [2.107, 1.458, 18.797], [9.081, 2.697, 20.776], [7.766, 2.28, 14.048], [9.077, 4.574, 21.884], [0.553, 7.081, 15.718], [5.478, 7.744, 19.134], [7.318, 6.755, 23.115], [0.341, 6.386, 19.456], [7.342, 1.164, 20.593], [5.566, 1.608, 22.561], [0.684, 8.99, 18.976], [5.407, 1.703, 18.934], [10.213, 4.596, 13.443], [3.926, 5.247, 15.182], [5.419, 4.232, 17.498], [3.808, 0.273, 22.394], [7.31, 0.272, 22.406], [5.565, 8.009, 22.98], [9.994, 7.201, 13.988], [3.632, 8.867, 19.448], [0.983, 2.623, 14.828], [9.076, 1.854, 18.737], [3.82, 9.195, 23.697], [8.758, 9.735, 18.652], [9.068, 1.604, 22.577], [0.206, 0.605, 14.642], [3.932, 0.27, 18.765], [2.784, 9.324, 15.294], [3.828, 5.567, 21.377], [3.845, 6.231, 19.314], [2.067, 1.608, 22.559], [3.797, 3.647, 20.343], [2.056, 7.101, 21.18], [4.082, 5.678, 17.026], [3.757, 1.122, 20.647], [0.324, 1.128, 16.772], [7.342, 6.604, 14.016], [2.074, 2.618, 20.742], [5.578, 4.581, 21.874], [7.366, 6.884, 19.332], [0.307, 0.27, 22.404], [5.558, 7.1, 21.175], [3.818, 6.753, 23.118], [8.687, 0.751, 15.166], [0.313, 9.19, 23.706], [2.248, 0.531, 14.604], [7.233, 0.674, 18.643], [7.307, 9.193, 23.706], [2.186, 7.64, 14.26], [2.077, 4.578, 21.876], [0.318, 6.749, 23.124], [7.319, 3.703, 20.305], [7.333, 5.565, 21.377], [0.334, 3.64, 20.322], [0.677, 9.247, 15.565], [9.319, 1.553, 12.766], [5.567, 9.673, 21.845], [8.788, 5.861, 12.885], [4.49, 9.632, 14.144], [0.205, 0.438, 18.632], [9.256, 7.743, 19.012], [5.544, 2.697, 20.774], [2.064, 8.004, 22.986], [5.89, 9.659, 18.591], [2.297, 7.055, 17.132], [0.252, 1.118, 20.585], [9.071, 7.097, 21.179], [9.061, 9.668, 21.86], [2.07, 7.542, 19.118], [4.54, 3.615, 14.29], [6.33, 3.363, 15.11], [2.368, 1.714, 16.28], [9.016, 2.098, 16.759], [0.859, 8.115, 12.797], [6.179, 1.172, 13.48], [5.334, 7.161, 17.212], [3.508, 6.194, 13.044], [7.473, 6.708, 16.259], [0.639, 5.082, 15.839], [8.352, 8.929, 14.558], [9.544, 7.265, 17.11], [5.724, 7.872, 14.057], [4.225, 2.38, 16.111]]}, "structure_after_r2SCAN": {"cell_angstrom": [10.5, 10.5, 29.0], "elements": "Si O Si O O O O Si Si Si O Si Si O O O O O Si O O O Si Si O O Si O O Si Si O Si O O O O O Si O O Si O O O O O Si Si O O O O Si Si O O O O O O Si Si O O O O Si O Si O O O Hf Hf O Hf Hf O Hf Hf O O O O O O O O O Hf Hf Hf O O O O O O O Hf Hf Hf Hf O O O O Hf O O O Hf O O Hf O O O O O Hf O O O O O Hf O O O O Hf O Hf Hf Hf Hf O O O O O Hf Mg O Mg Mg Mg O O Ag Ag O Ag O Ag O", "tags": "11111001000011011001110101010110000100111000010100101100000111001011101122211121121121111122211112121112121211111212221211212212111211111211122111111111111111", "positions_angstrom": [[6.479, 6.748, 9.945], [7.704, 3.944, 12.705], [1.737, 4.24, 10.762], [3.736, 1.092, 12.378], [7.118, 0.271, 9.927], [4.228, 0.771, 6.241], [3.615, 0.023, 8.596], [0.123, 6.607, 10.409], [8.544, 1.323, 6.357], [1.654, 8.799, 6.862], [7.317, 7.693, 6.338], [6.32, 3.353, 6.393], [6.431, 4.156, 11.701], [6.663, 3.033, 10.522], [10.498, 6.438, 8.782], [6.808, 5.675, 11.138], [9.214, 6.889, 11.172], [3.289, 8.769, 6.692], [4.272, 9.977, 7.211], [6.963, 8.188, 10.413], [0.129, 10.001, 12.79], [9.007, 3.494, 15.33], [1.027, 1.058, 6.073], [5.526, 2.973, 9.364], [3.034, 5.487, 8.258], [4.246, 2.181, 9.986], [7.544, 6.204, 6.981], [1.217, 7.602, 10.973], [8.376, 9.32, 8.222], [4.956, 0.232, 12.996], [5.652, 3.008, 16.508], [3.107, 3.1, 7.367], [0.102, 6.146, 7.203], [7.594, 2.522, 5.809], [7.888, 10.376, 5.941], [6.916, 1.998, 16.957], [9.104, 5.886, 6.674], [1.35, 9.315, 8.403], [3.092, 1.766, 11.066], [9.67, 0.248, 10.297], [0.412, 5.074, 10.998], [2.081, 4.222, 7.903], [1.308, 1.248, 7.678], [0.946, 4.78, 6.895], [2.177, 1.953, 5.294], [2.207, 3.004, 11.683], [8.712, 1.345, 8.002], [6.868, 9.631, 11.058], [7.343, 9.203, 6.942], [6.665, 4.953, 6.401], [5.021, 4.093, 12.416], [1.139, 9.95, 5.814], [5.453, 9.783, 11.772], [3.961, 5.621, 9.546], [8.544, 0.18, 9.126], [5.803, 9.532, 7.333], [6.145, 2.661, 7.872], [0.892, 7.412, 6.553], [7.179, 6.339, 8.56], [3.153, 10.343, 16.95], [1.54, 3.616, 9.281], [9.448, 0.209, 11.928], [2.012, 0.276, 8.79], [4.918, 3.121, 5.556], [3.007, 5.299, 10.819], [10.025, 1.533, 5.712], [1.987, 0.826, 10.307], [-0.006, 4.025, 14.824], [5.089, 4.516, 9.284], [3.613, 2.255, 6.067], [4.851, 6.937, 9.779], [8.086, 9.797, 12.137], [1.998, 9.731, 21.777], [9.004, 8.059, 22.907], [0.265, 5.623, 21.299], [2.052, 1.531, 18.748], [9.018, 2.756, 20.703], [7.714, 2.334, 14.04], [9.013, 4.633, 21.804], [0.467, 7.157, 15.657], [5.418, 7.804, 19.052], [7.254, 6.814, 23.035], [0.282, 6.448, 19.379], [7.278, 1.218, 20.514], [5.502, 1.667, 22.481], [0.622, 9.054, 18.923], [5.352, 1.772, 18.854], [10.187, 4.701, 13.412], [3.841, 5.302, 15.11], [5.338, 4.321, 17.428], [3.745, 0.332, 22.314], [7.246, 0.331, 22.326], [5.501, 8.068, 22.901], [9.864, 7.288, 13.967], [3.574, 8.927, 19.392], [0.934, 2.697, 14.787], [9.018, 1.922, 18.679], [3.756, 9.254, 23.617], [8.707, 9.807, 18.589], [9.004, 1.663, 22.497], [0.166, 0.675, 14.602], [3.887, 0.322, 18.704], [2.719, 9.368, 15.259], [3.765, 5.626, 21.297], [3.778, 6.29, 19.232], [2.003, 1.667, 22.479], [3.733, 3.707, 20.274], [1.993, 7.16, 21.1], [4.0, 5.769, 16.936], [3.708, 1.188, 20.575], [0.285, 1.207, 16.729], [7.206, 6.536, 13.932], [2.009, 2.67, 20.659], [5.515, 4.64, 21.794], [7.304, 6.945, 19.259], [0.244, 0.329, 22.324], [5.495, 7.159, 21.095], [3.754, 6.812, 23.038], [8.656, 0.823, 15.173], [0.25, 9.249, 23.626], [2.2, 0.574, 14.56], [7.176, 0.743, 18.562], [7.244, 9.252, 23.626], [2.087, 7.702, 14.22], [2.014, 4.637, 21.796], [0.255, 6.808, 23.044], [7.257, 3.763, 20.234], [7.269, 5.624, 21.297], [0.268, 3.701, 20.251], [0.622, 9.318, 15.558], [9.285, 1.585, 12.765], [5.503, 9.732, 21.765], [8.715, 5.907, 12.832], [4.459, 9.655, 14.132], [0.147, 0.496, 18.565], [9.197, 7.813, 18.945], [5.477, 2.754, 20.699], [2.0, 8.063, 22.906], [5.837, 9.724, 18.541], [2.246, 7.155, 17.058], [0.19, 1.181, 20.51], [9.007, 7.156, 21.099], [8.998, 9.727, 21.78], [2.009, 7.607, 19.047], [4.497, 3.686, 14.217], [6.278, 3.456, 15.051], [2.333, 1.776, 16.222], [8.988, 2.203, 16.725], [0.781, 8.143, 12.744], [6.148, 1.189, 13.489], [5.265, 7.242, 17.129], [3.468, 6.272, 13.007], [7.436, 6.694, 16.155], [0.597, 5.158, 15.817], [8.284, 9.042, 14.635], [9.455, 7.333, 17.056], [5.738, 7.944, 14.031], [4.18, 2.452, 16.035]]}, "run_times": ["melt and quench of 2 cells with the learned potential PET-MAD, 64 runs (158 atoms): 2,712 to 5,168 s each on 4 vCPUs (AMD EPYC, Intel Xeon).", "r²SCAN relaxation, 124 runs (158 atoms): 103 to 993 s each on 16 vCPUs (AMD EPYC, Intel Xeon).", "HSE06 single point, 3 runs (158 atoms): 887 to 1,082 s each on 16 vCPUs (Intel Xeon)."]}